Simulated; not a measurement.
{"formula": "Y2AlF9", "space_group": "P-3m1", "property": "Seebeck coefficient against doping and temperature", "of": {"carriers": "holes"}, "method": {"name": "Boltzmann equation at a constant relaxation time, on HSE06's bands with spin–orbit coupling, as our own script fitted them to its levels and r²SCAN's", "program": "The DFT code and BoltzTraP2 26.3.1", "known_error": "In our only tests with gaps over 1 eV in r²SCAN, on three oxides and TiCoSb, whose gaps reach 2.2 eV, it fell short of all 14 measured coefficients, typically by a third."}, "notes": ["BoltzTraP2 interpolated the bands from 50 k-points that symmetry leaves distinct, and misses further points near the edges by about 3 meV.", "Each mass is that of one parabolic band with as many holes and the same conductivity or Seebeck coefficient.", "The values without an axis are for grains of all orientations side by side.", "While one sign of carrier conducts, the coefficient depends on how the relaxation time changes with energy, and not on its length. The second set of values has scattering in proportion to the density of states, which in doped crystals missed measurements by more, nearly always falling short, and sometimes had the wrong sign.", "Doping only moves the Fermi level in the static crystal's bands, which is crude at 10²¹ per cm³. Phonon drag and polarons are left out, and whether the crystal can be so doped or so heated isn't calculated.", "The remaining notes are on the crystal's structure and ground state.", "The gap of a halide in r²SCAN is typically 25 to 35% too narrow, by our tests."], "caution": "Some of these results are doubtful; see the notes after them.", "values": {"net_doping_per_cm3": [1e+18, 1e+19, 1e+20, 1e+21], "seebeck_coefficient_microvolt_per_K": {"300 K": [811, 612, 414, 213], "600 K": [859, 660, 462, 263], "900 K": [890, 691, 493, 294]}, "seebeck_coefficient_with_scattering_by_density_of_states_microvolt_per_K": {"300 K": [797, 599, 400, 201], "600 K": [849, 650, 452, 254], "900 K": [884, 686, 487, 289]}, "seebeck_coefficient_by_axis_microvolt_per_K": {"a": {"300 K": [815, 616, 418, 218], "600 K": [864, 666, 468, 269], "900 K": [894, 696, 498, 299]}, "c": {"300 K": [802, 604, 405, 204], "600 K": [844, 646, 447, 248], "900 K": [876, 678, 479, 280]}}, "conductivity_over_relaxation_time_1e18_per_ohm_m_s": {"300 K": [0.006, 0.06, 0.6, 5.9], "600 K": [0.0046, 0.046, 0.46, 4.5], "900 K": [0.0037, 0.037, 0.37, 3.6]}, "conductivity_over_relaxation_time_by_axis_1e18_per_ohm_m_s": {"a": {"300 K": [0.0062, 0.062, 0.62, 6.1], "600 K": [0.005, 0.05, 0.5, 4.8], "900 K": [0.0041, 0.041, 0.41, 4.0]}, "c": {"300 K": [0.0057, 0.057, 0.56, 5.4], "600 K": [0.004, 0.04, 0.39, 3.8], "900 K": [0.003, 0.03, 0.3, 2.9]}}, "fermi_level_below_the_valence_band_top_eV": {"300 K": [-0.19, -0.13, -0.07, -0.01], "600 K": [-0.43, -0.31, -0.19, -0.06], "900 K": [-0.68, -0.5, -0.32, -0.14]}, "conductivity_mass_in_electron_masses": {"300 K": [4.7, 4.7, 4.7, 4.8], "600 K": [6.1, 6.1, 6.1, 6.3], "900 K": [7.6, 7.6, 7.6, 7.8]}, "seebeck_mass_in_electron_masses": {"300 K": [12, 12, 12, 11], "600 K": [8.5, 8.5, 8.4, 8.1], "900 K": [7.2, 7.2, 7.1, 7.0]}, "highest_power_factor_over_relaxation_time_1e10_W_per_m_K2_s": {"300 K": 27, "600 K": 31, "900 K": 31}, "doping_at_that_power_factor_per_cm3": {"300 K": 1e+21, "600 K": 1e+21, "900 K": 1e+21}, "seebeck_coefficient_at_that_power_factor_microvolt_per_K": {"300 K": 213, "600 K": 263, "900 K": 294}, "gap_of_these_bands_eV": 9.37}, "structure": {"cell": {"a": 5.77, "c": 7.152}, "sites": [["Y", "2d", "1/3", "2/3", 0.309], ["Al", "1a", 0, 0, 0], ["F", "3f", 0.5, 0, 0.5], ["F", "6i", 0.1487, 0.8513, 0.1445]], "relaxed_in": "r²SCAN", "starting_structure": "a calculated one, made by putting other elements into a structure from the Materials Project or the Crystallography Open Database and relaxing it with the learned potential PET-OMat"}, "ground_state": {"method": "r²SCAN", "program": "dft", "energy_above_hull_meV_per_atom": 73, "magnetic_order": "none"}, "notes_on_the_results": {"notes": ["The bands are r²SCAN's, corrected by a fit to HSE06's own levels at 53 k-points. Near the edges the fit misses a point that is left out of it by about 2 meV, on average.", "The bands have a gap of 9.37 eV, against a gap of 8.02 eV in r²SCAN with spin–orbit coupling.", "Within 0.3 eV of their top, the valence bands have maxima at A (one valley, shared by 2 bands), at A (one valley, 0.03 eV lower), at Γ (one valley, 0.17 eV lower), at K (2 valleys, 0.19 eV lower) and further off at other points. Valleys with a barrier of under 15 meV between them count as one.", "The highest power factor is sought among the dopings of 10¹⁷ to 10²¹ per cm³ that give the coefficient the carriers' own sign, and leave the Fermi level within 0.5 eV of the gap. At 300, 600 and 900 K it is still rising at one of those limits.", "The remaining notes are on the crystal's structure and ground state.", "The crystal's relaxation began in space group P321 with 12 atoms in the primitive cell, and ended within 0.03 Å of the higher symmetry of space group P-3m1."]}, "run_times": {"this_property": ["r²SCAN+SOC single point with band energies, 3 runs (12 atoms, 4×4×4 k-mesh): from 12 s (bands at 6 k-points) to 30 s (bands at 55 k-points) on 16 vCPUs, summing to 56 s.", "Gaussian-process model of a hybrid's correction to the bands, 3 runs: 1 to 2 s each on 4 vCPUs (AMD EPYC), summing to 5 s.", "HSE06+SOC single point with band energies, 2 runs (12 atoms, 18 k-points, light settings): 2.9 min (bands at 20 k-points) and 3.0 min (bands at 27 k-points) on 16 vCPUs (AMD EPYC).", "BoltzTraP2, band interpolation and Boltzmann transport (12 atoms, 19 bands, 50 irreducible k-points): 7 s on 4 vCPUs (AMD EPYC).", "BoltzTraP2, band interpolation and search for valleys (12 atoms, 19 bands, 50 irreducible k-points): 3 s on 4 vCPUs (AMD EPYC).", "Together these used 1.8 vCPU-hours."]}}